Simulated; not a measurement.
{"formula": "BaRuGa3", "space_group": "Pm-3m", "property": "plasma frequency and Fermi velocity", "method": {"name": "r²SCAN", "program": "The DFT code and BoltzTraP2 26.3.1", "known_error": "In our tests on 28 metals, its plasma frequencies missed the measured ones by 13% in the median and were mostly too high, most of all in the magnets Fe and FeSn, at 1.7 and 2.6 times the measured."}, "notes": ["BoltzTraP2 interpolated the bands from 440 irreducible k-points. The sums over the Fermi surface are at 300 K, without spin–orbit coupling. The plasma frequency is Drude's, unscreened. All electrons are taken to have one mean free path λ, which isn't calculated. Correlations that make electrons heavier are left out."], "values": {"plasma_frequency_eV": 2.8, "rms_fermi_velocity_1e5_m_per_s": 3.35, "resistivity_times_mean_free_path_1e-16_ohm_m2": 23.1}, "structure": {"cell": {"a": 4.833}, "sites": [["Ba", "1a", 0, 0, 0], ["Ru", "1b", 0.5, 0.5, 0.5], ["Ga", "3c", 0, 0.5, 0.5]], "relaxed_in": "r²SCAN", "starting_structure": "a calculated one from the Alexandria database"}, "ground_state": {"method": "r²SCAN", "program": "dft", "energy_above_hull_meV_per_atom": 0, "magnetic_order": "none"}, "notes_on_the_results": {"notes": ["On their own k-mesh, these sums have 0.60 states per eV and atom at the Fermi level."]}, "run_times": {"this_property": ["r²SCAN single point with band energies, 6 runs (5 atoms, 500 k-points): from 9 s (bands at 40 k-points) to 37 s (bands at 320 k-points) on 4 vCPUs (AMD EPYC), summing to 2.1 min.", "r²SCAN single point with band energies (5 atoms, 500 k-points, bands at 440 k-points): 12 s on 16 vCPUs (AMD EPYC).", "BoltzTraP2, band interpolation and Boltzmann transport, 4 runs (5 atoms, 3 bands): from 4 s (40 irreducible k-points) to 5 s (440 irreducible k-points) on 4 vCPUs (Intel Xeon), summing to 17 s.", "Together these used 13 vCPU-minutes."]}}